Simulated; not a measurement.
{"formula": "ScCu2Ga3", "space_group": "Immm", "property": "orbital make-up of the electronic states", "method": {"name": "r²SCAN, with Löwdin's projections of the states", "program": "our DFT code", "known_error": "In our tests on 61 crystals, our DFT code and VASP agreed within 0.05 eV on a centre and 1 point on a share nine times in ten, but another choice of orbitals often changes a share by 10 to 60% of itself, and typically moves a centre by 0.1 eV, or by 0.3 for an early metal's d and 0.7 for a metal's p."}, "notes": ["Our DFT code projects the states on free atoms' orbitals, made orthogonal by Löwdin's method, and our own script averages over energy, so counts and shares are approximate.", "A shell's centre is the mean energy of the middle 80% of its filled states, over all its element's atoms, and its marks are the means around their 10% and 90% points. Its count includes its share of the bonds, so a formally empty shell has one too.", "Energies are from the Fermi level, and states are counted down to −12 eV, or −17 for Sc 3d, Ga 4s and Ga 4p. A shell may have gaps between its marks, so its centre is a mean and needn't be a level. Weight in a distant band can pull a mark far out, and the centre too.", "Densities of states are of both spins, and are converged to about 5%, except beside narrow peaks and in dips. Those at the Fermi level are averaged over about 0.1 eV, so beside a steep edge they take in its tail.", "The rest of the states lies in shells that aren't named, such as most elements' outer s, or in no orbital, as between the atoms. Most metals' empty p shells aren't projected on, so their neighbours' counts and shares take in part of that weight.", "The d shell of Sc is wide enough to take in part of the neighbours' states, so its weight in the filled states and at the Fermi level can be too high."], "structure": {"cell": {"a": 4.045, "b": 7.377, "c": 12.544}, "sites": [["Sc", "4i", 0, 0, 0.3732], ["Cu", "4g", 0, 0.3406, 0], ["Cu", "4j", 0.5, 0, 0.1964], ["Ga", "4h", 0, 0.3356, 0.5], ["Ga", "8l", 0, 0.2047, 0.1736]], "relaxed_in": "r²SCAN", "starting_structure": "a calculated one from the Alexandria database"}, "values": {"filled_shells": {"Sc 3d": {"electrons_per_atom": 1.9, "centre_eV": -2.17, "lower_mark_eV": -6.0, "upper_mark_eV": -0.3}, "Cu 3d": {"electrons_per_atom": 9.7, "centre_eV": -3.68, "lower_mark_eV": -4.5, "upper_mark_eV": -2.7}, "Ga 4s": {"electrons_per_atom": 1.2, "centre_eV": -6.65, "lower_mark_eV": -9.8, "upper_mark_eV": -1.9}, "Ga 4p": {"electrons_per_atom": 2.4, "centre_eV": -3.54, "lower_mark_eV": -8.0, "upper_mark_eV": -0.7}}, "states_at_the_fermi_level_per_eV_per_atom": 0.32, "mean_states_per_eV_per_atom_in_ranges_from_the_fermi_level": {"−1.5 to 0 eV": 0.41, "−0.3 to 0 eV": 0.36, "0 to 0.3 eV": 0.27, "0 to 1.5 eV": 0.38}, "shares_at_the_fermi_level_percent": {"Ga 4p": 38, "Sc 3d": 37, "Cu 3d": 9, "Ga 4s": 5, "the rest": 10}, "states_at_the_fermi_level_per_eV_per_atom_of_its_element": {"Sc 3d": 0.73, "Cu 3d": 0.085, "Ga 4s": 0.036, "Ga 4p": 0.25}}, "ground_state": {"method": "r²SCAN", "program": "our DFT code", "energy_above_hull_meV_per_atom": 62, "magnetic_order": "none"}, "notes_on_the_results": {"notes": ["Within 1.5 eV of the Fermi level the density of states, per eV and atom and averaged over about 0.1 eV, is highest (0.57) at +0.60 eV. It stays above half of that from +0.38 to +1.18 eV. Within 1.5 eV of the Fermi level it is lowest (0.23) at +0.30 eV."]}, "run_times": {"this_property": ["Our DFT code, r²SCAN single point with density of states (12 atoms, 9×9×9 k-mesh, 17×17×17 k-mesh for the density of states): 1.8 min on 16 vCPUs (Intel Xeon)."]}}